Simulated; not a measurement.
{"formula": "LiMo6Cl13", "space_group": "P-1", "property": "magnetic ground state among collinear orders", "method": {"name": "r²SCAN+U (U = 2.7 eV on Mo)", "program": "dft", "known_error": "On oxides and halides with a U in our tests, it told rightly whether a magnet has a net moment or is an antiferromagnet in 158 of 184, missed measured ordered moments by 0.3 μB on average, and gave an order to 10 of 11 that really have none. Its competing phases and elements may have used any of our builds. Put on one zero, their energies agreed within 0.13 meV per atom in nine of ten, but about one magnetic run in fifty ended in another state."}, "notes": ["In our tests on five chlorides and bromides, the gap in r²SCAN with a U was up to 1.5 eV too narrow."], "caution": "Some of these results are doubtful; see the notes after them.", "structure": {"cell": {"a": 9.209, "b": 9.178, "c": 14.057, "alpha": 98.14, "beta": 108.66, "gamma": 102.86}, "sites": [["Li", "2i", 0.0842, 0.328, 0.262], ["Mo", "2i", 0.317, 0.0363, 0.4184], ["Mo", "2i", 0.3355, 0.4164, 0.0409], ["Mo", "2i", 0.3642, 0.5751, 0.9053], ["Mo", "2i", 0.3946, 0.7938, 0.4675], ["Mo", "2i", 0.4389, 0.0297, 0.6118], ["Mo", "2i", 0.4461, 0.3217, 0.9025], ["Cl", "2i", 0.0766, 0.0855, 0.3106], ["Cl", "2i", 0.121, 0.3088, 0.0989], ["Cl", "2i", 0.1598, 0.3195, 0.8548], ["Cl", "2i", 0.1646, 0.8652, 0.4996], ["Cl", "2i", 0.188, 0.6709, 0.7763], ["Cl", "2i", 0.2648, 0.6645, 0.0412], ["Cl", "2i", 0.2558, 0.5198, 0.4184], ["Cl", "2i", 0.2817, 0.8089, 0.2836], ["Cl", "2i", 0.3624, 0.2563, 0.5577], ["Cl", "2i", 0.3652, 0.0735, 0.7697], ["Cl", "2i", 0.4196, 0.175, 0.0356], ["Cl", "2i", 0.4861, 0.2049, 0.3455], ["Cl", "2i", 0.4778, 0.4822, 0.7776]], "relaxed_in": "r²SCAN+U (U = 2.7 eV on Mo)", "starting_structure": "a calculated one from the Materials Project"}, "values": {"magnetic_order": "none", "kind_of_order_is_decided_in_this_method": true, "net_moment_μB_per_formula_unit": 0.0}, "ground_state": {"method": "r²SCAN+U", "program": "dft", "energy_above_hull_meV_per_atom": 289}, "notes_on_the_results": {"notes": ["The crystal's relaxation moved far from the starting structure.", "The lowest calculated mixture of competing phases rests on the fitted energy of Mo, with which that metal's compounds are usually off by 0.1 eV for each of its atoms, and seldom by over 0.3. Alloys and other metal-rich compounds of Mo are left out in r²SCAN+U, and one of them might lower the mixture.", "No moments survive from a start with parallel spins.", "A U works against bonds between atoms of Mo or W, and favours moments in their place. In our tests on real crystals that kept such bonds, the U raised the energies above the hull of four oxides of the type A₂Mo₃O₈ by 90 to 125 meV per atom, but those of two other oxides by under 40. There are such bonds in this crystal, whose energy above the hull may therefore be much too high, unless the competing phases have them too."]}}